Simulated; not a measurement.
{"formula": "(NH4)2NaRh(NO2)6", "space_group": "Fm-3", "property": "electronic permittivity and Born charges", "method": {"name": "HSE06 perturbation theory, with the ions held, on the structure from r²SCAN", "program": "dft", "known_error": "In our tests of HSE06 on 19 crystals without moments, the electronic permittivity was typically 2% from the measured one, and at worst 35% too low, but no tested crystal was molecular or hydrogen-bonded."}, "notes": ["The indices and the reflectance, at normal incidence, hold well below the gap and above the vibrations, and the polarisability is by Clausius and Mossotti's relation.", "Tensors have x along a and y in the plane of a and b, and a Born tensor is that of the atom at its site's listed position, with a row for each direction of the field. An element's sites are numbered in the structure's order.", "The remaining notes are on the crystal's structure and ground state.", "In our tests on compounds of Rh, Ir, Pd, Pt or Au with oxygen or a halogen, the gap in r²SCAN was typically 30 to 50% narrower than HSE06's, which may itself be too wide."], "caution": "Some of these results are doubtful; see the notes after them.", "structure": {"cell": {"a": 10.509}, "sites": [["Na", "4a", 0, 0, 0], ["Rh", "4b", 0.5, 0.5, 0.5], ["N", "8c", 0.25, 0.25, 0.25], ["N", "24e", 0.3039, 0, 0], ["H", "32f", 0.306, 0.306, 0.306], ["O", "48h", 0, 0.1018, 0.2451]], "relaxed_in": "r²SCAN", "starting_structure": "a calculated one from the Materials Project"}, "values": {"electronic_permittivity": 2.83, "refractive_index": 1.68, "principal_refractive_indices": [1.681, 1.681, 1.681], "birefringence": 0.0, "reflectance_below_the_gap": 0.065, "electronic_polarisability_Å3_per_formula_unit": 26.2, "electronic_permittivity_tensor": [[2.83, 0, 0], [0, 2.83, 0], [0, 0, 2.83]], "born_charges_e": [{"site": "Na", "mean": 1.31}, {"site": "Rh", "mean": 1.08}, {"site": "N1", "mean": -0.48}, {"site": "N2", "mean": 1.57, "tensor": [[1.55, 0, 0], [0, 0.29, 0], [0, 0, 2.85]]}, {"site": "H", "mean": 0.44, "tensor": [[0.44, 0.12, 0.17], [0.17, 0.44, 0.12], [0.12, 0.17, 0.44]]}, {"site": "O", "mean": -1.2, "tensor": [[-0.49, 0, 0], [0, -1.67, 0.68], [0, 0.37, -1.43]]}]}, "measured": ["Measured: refractive index 1.68."], "ground_state": {"method": "r²SCAN", "program": "dft", "energy_above_hull_meV_per_atom": 185, "magnetic_order": "none"}, "notes_on_the_results": {"notes": ["The structure's stability wasn't tested in HSE06. In r²SCAN a vibration at Γ is imaginary, at 274i cm⁻¹."]}, "run_times": {"this_property": ["HSE06 single point (30 atoms, 2×2×2 k-mesh): 12 s on 16 vCPUs (Intel Xeon).", "HSE06 DFPT permittivity and Born charges with their ground state (30 atoms, 2×2×2 k-mesh, further k-points of its own for the field's response): 18 s on 16 vCPUs (Intel Xeon).", "Together these used 8.0 vCPU-minutes."]}}